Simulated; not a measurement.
{"material": "amorphous Zr₀.₆Sm₀.₄O₁.₈ on 4H-SiC", "family": "amorphous insulators on GaN and silicon carbide", "design": {"channel": "4H-SiC", "host": "Zr", "guest": "Sm", "share": 0.4, "nitrogen": 0}, "what": "one cell of amorphous Zr₀.₆Sm₀.₄O₁.₈", "formula": "Sm14Zr21O63", "method": "Quenched from the melt with the learned potential PET-MAD, which also gave the vibrations, and relaxed with its cell in r²SCAN (our DFT code). The gap with vibrations is from one snapshot, so its difference from the gap at rest is noisy. A gap is at Γ. It passes over one filled level for every 20 anions, and up to as many empty ones that are spread over fewer than ten atoms. The optical permittivity is from r²SCAN in VASP.", "check_against_measurements": {"summary": "Barriers for holes were compared with 18 photoemission values from three groups, mostly of simple oxides on GaN. A change of insulator within one group's values was 0.63 eV off, against 1.03 eV for predicting no change, but among the metal oxides alone it was hardly better than predicting no change. Barriers for electrons failed the same check (1.6 eV off, no better than no change), and oxynitrides, the interface's own dipole and the other properties are unchecked.", "properties": {"barrier for holes": {"bar": "missed, with an error in a change of 0.63 eV, where 0.5 was allowed and predicting no change gives 1.03", "least_change_taken_as_resolved": "0.65 eV"}}, "failed": {"barrier for electrons": "an error in a change of 1.63 eV, against a bar of 0.50 and 1.60 for predicting no change"}}, "known_limit": "Against 12 measured cases on GaN and SiC, ten of this method's conduction edges were within about 0.8 eV, as often high as low. MgO's was about 3 eV too low, and that of an oxide of Al and Ti 1.5 eV too high. So a change in the barrier for electrons between insulators was no better than predicting none. Where our DFT code holds a lanthanide's 4f shell in the core, it uses pslibrary's PAW files with an added f projector. That projector was set by agreement with VASP, so a repeat in VASP isn't wholly independent.", "caveats": ["The learned potential treated Sm as Y. DFT has Sm with its 4f shell in the core, so the edges leave out any 4f levels.", "By our own rule, a cell is partly crystallised if its cations' strongest Bragg peak is over half a perfect crystal's. Glassy ones have 0.15 to 0.4 of it, and some lie between.", "The hybrid's gaps of these glasses can miss those of real films by about 2 eV either way. Silica's is 9.9 eV against a measured 8.9 (Afanas'ev and Stesmans, 2000), and MgO's barriers on GaN are 2.3 eV for holes and 0.1 for electrons, against a measured 1.2 and 2.8 (Supardan and colleagues, 2019)."], "quench_ps": 13.8, "partly_crystallised": false, "density_g_cm3": 6.18, "optical_permittivity_zz": 4.267, "gap_ev": {"r2scan": 4.205, "hse06": 5.245, "dielectric_dependent_pbe0": 5.861, "dielectric_dependent_pbe0_with_vibrations": 5.752}, "cations": {"Sm": {"anions_around": 7.071, "median_bond_angstrom": 2.411}, "Zr": {"anions_around": 6.333, "median_bond_angstrom": 2.118}}, "largest_force_left_ev_angstrom": 0.059, "structure_from_learned_potential": {"lattice_angstrom": [[10.966, 0.0, 0.0], [0.0, 10.966, 0.0], [0.0, 0.0, 10.966]], "sites_fractional": [["Sm", 0.6905, 0.2432, 0.5551], ["O", 0.5914, 0.4194, 0.6133], ["O", 0.1295, 0.6024, 0.4256], ["O", 0.9229, 0.7748, 0.5785], ["Sm", 0.9638, 0.1545, 0.4999], ["Zr", 0.4205, 0.3355, 0.8935], ["Zr", 0.1018, 0.4232, 0.5042], ["Zr", 0.8305, 0.741, 0.2634], ["O", 0.7595, 0.9107, 0.7744], ["O", 0.5013, 0.6302, 0.4174], ["O", 0.5818, 0.1076, 0.6551], ["Zr", 0.5332, 0.813, 0.4026], ["O", 0.2797, 0.9622, 0.6061], ["O", 0.2804, 0.6721, 0.6244], ["O", 0.2815, 0.2746, 0.1767], ["Zr", 0.6013, 0.5461, 0.2464], ["Zr", 0.8925, 0.0608, 0.7612], ["O", 0.1832, 0.7274, 0.8521], ["Sm", 0.1308, 0.315, 0.0194], ["Zr", 0.8779, 0.5938, 0.5887], ["O", 0.826, 0.9137, 0.131], ["O", 0.5321, 0.0055, 0.3649], ["O", 0.0653, 0.2913, 0.3825], ["O", 0.9998, 0.2294, 0.1513], ["Zr", 0.5337, 0.7261, 0.9944], ["Sm", 0.4576, 0.2093, 0.2622], ["O", 0.1516, 0.7648, 0.1258], ["O", 0.295, 0.45, 0.9696], ["Zr", 0.6051, 0.0367, 0.8184], ["Sm", 0.0961, 0.8692, 0.5023], ["Sm", 0.8895, 0.3705, 0.279], ["O", 0.6237, 0.8977, 0.9817], ["O", 0.4832, 0.6721, 0.8186], ["O", 0.4427, 0.0406, 0.1354], ["Sm", 0.889, 0.1025, 0.0529], ["Sm", 0.3234, 0.8485, 0.1947], ["O", 0.0579, 0.0199, 0.3923], ["Zr", 0.4217, 0.3548, 0.5717], ["O", 0.8512, 0.2294, 0.6801], ["O", 0.5501, 0.8764, 0.5779], ["Sm", 0.8459, 0.5473, 0.0079], ["O", 0.0846, 0.2876, 0.6373], ["O", 0.7584, 0.1238, 0.8965], ["O", 0.0412, 0.5199, 0.6638], ["O", 0.9503, 0.7203, 0.969], ["Zr", 0.6231, 0.5576, 0.7501], ["Zr", 0.1068, 0.8435, 0.9671], ["O", 0.8342, 0.3524, 0.9485], ["O", 0.2904, 0.4402, 0.4809], ["O", 0.3174, 0.1144, 0.3806], ["O", 0.8127, 0.0292, 0.5744], ["O", 0.3344, 0.8187, 0.4022], ["Zr", 0.9478, 0.3597, 0.7776], ["O", 0.7063, 0.1597, 0.1383], ["Zr", 0.7471, 0.8612, 0.5822], ["Sm", 0.1585, 0.1385, 0.2664], ["O", 0.036, 0.0198, 0.6517], ["O", 0.2982, 0.6226, 0.2533], ["O", 0.5124, 0.2335, 0.4601], ["O", 0.7089, 0.6648, 0.889], ["O", 0.8093, 0.2402, 0.4006], ["O", 0.9205, 0.4698, 0.4615], ["O", 0.8154, 0.4923, 0.7358], ["O", 0.7256, 0.8448, 0.3889], ["O", 0.5244, 0.1726, 0.9187], ["Zr", 0.6672, 0.2909, 0.0109], ["O", 0.475, 0.42, 0.2904], ["Sm", 0.2053, 0.5462, 0.7924], ["Sm", 0.336, 0.821, 0.7533], ["O", 0.053, 0.4526, 0.8986], ["Sm", 0.6312, 0.9739, 0.1815], ["O", 0.9285, 0.572, 0.1928], ["Zr", 0.3177, 0.6322, 0.4499], ["O", 0.5949, 0.4139, 0.8709], ["O", 0.3656, 0.4264, 0.7378], ["O", 0.2769, 0.2044, 0.9068], ["Zr", 0.4258, 0.0567, 0.5239], ["O", 0.1987, 0.0013, 0.1011], ["O", 0.5263, 0.7974, 0.2136], ["Zr", 0.1011, 0.6293, 0.2392], ["O", 0.1448, 0.4662, 0.1616], ["O", 0.9495, 0.9532, 0.9196], ["O", 0.7079, 0.6709, 0.6205], ["O", 0.7421, 0.6038, 0.3487], ["O", 0.2076, 0.964, 0.8614], ["O", 0.4362, 0.9779, 0.8231], ["O", 0.9968, 0.7719, 0.3258], ["Sm", 0.1929, 0.1205, 0.7286], ["O", 0.4881, 0.3334, 0.0733], ["O", 0.0113, 0.1898, 0.8639], ["Zr", 0.8025, 0.8272, 0.9547], ["O", 0.4889, 0.5804, 0.0979], ["O", 0.7189, 0.4251, 0.1532], ["Zr", 0.3477, 0.041, 0.9773], ["O", 0.3515, 0.1989, 0.6343], ["O", 0.7234, 0.6919, 0.11], ["Zr", 0.3401, 0.4605, 0.1563], ["O", 0.3775, 0.8274, 0.0013]]}, "structure_after_r2scan": {"lattice_angstrom": [[11.258, 0.192, -0.119], [0.192, 10.926, 0.074], [-0.119, 0.074, 10.989]], "sites_fractional": [["Sm", 0.6886, 0.2172, 0.5286], ["O", 0.6061, 0.3994, 0.6319], ["O", 0.1147, 0.5959, 0.412], ["O", 0.8906, 0.772, 0.5945], ["Sm", 0.9741, 0.1541, 0.4996], ["Zr", 0.4387, 0.3504, 0.9111], ["Zr", 0.0836, 0.4345, 0.5073], ["Zr", 0.8001, 0.7226, 0.2552], ["O", 0.7661, 0.92, 0.7693], ["O", 0.4595, 0.5781, 0.5101], ["O", 0.6046, 0.0684, 0.6481], ["Zr", 0.5514, 0.728, 0.4288], ["O", 0.3023, 0.9839, 0.6063], ["O", 0.216, 0.7229, 0.6029], ["O", 0.2866, 0.2952, 0.1839], ["Zr", 0.5964, 0.5143, 0.1834], ["Zr", 0.9044, 0.0617, 0.7668], ["O", 0.1967, 0.7139, 0.8542], ["Sm", 0.1375, 0.3035, 0.0141], ["Zr", 0.8516, 0.5946, 0.5904], ["O", 0.8142, 0.8791, 0.1342], ["O", 0.5927, 0.0715, 0.3887], ["O", 0.0759, 0.2997, 0.3853], ["O", 0.0106, 0.2209, 0.1526], ["Zr", 0.536, 0.7309, 0.9811], ["Sm", 0.471, 0.2255, 0.2584], ["O", 0.1365, 0.7839, 0.1278], ["O", 0.292, 0.4473, 0.9718], ["Zr", 0.61, 0.0373, 0.8289], ["Sm", 0.0558, 0.8471, 0.5131], ["Sm", 0.9045, 0.3703, 0.2649], ["O", 0.6276, 0.8966, 0.9712], ["O", 0.4853, 0.6879, 0.8096], ["O", 0.4646, 0.054, 0.1286], ["Sm", 0.9008, 0.0722, 0.081], ["Sm", 0.3318, 0.8458, 0.2173], ["O", 0.0702, 0.0118, 0.3916], ["Zr", 0.4326, 0.3831, 0.5789], ["O", 0.8495, 0.2222, 0.6789], ["O", 0.542, 0.8702, 0.5517], ["Sm", 0.8328, 0.5407, 0.978], ["O", 0.0784, 0.2884, 0.637], ["O", 0.7728, 0.1087, 0.9107], ["O", 0.02, 0.5221, 0.6611], ["O", 0.949, 0.7133, 0.9559], ["Zr", 0.6109, 0.5507, 0.7444], ["Zr", 0.1047, 0.827, 0.9545], ["O", 0.849, 0.338, 0.9327], ["O", 0.2582, 0.4635, 0.5595], ["O", 0.35, 0.0817, 0.3629], ["O", 0.8239, 0.0265, 0.5504], ["O", 0.3695, 0.7891, 0.4155], ["Zr", 0.9469, 0.3546, 0.769], ["O", 0.7258, 0.1527, 0.1397], ["Zr", 0.7249, 0.8867, 0.577], ["Sm", 0.1756, 0.1406, 0.2774], ["O", 0.0405, 0.0096, 0.6592], ["O", 0.2743, 0.638, 0.2609], ["O", 0.4971, 0.2649, 0.4588], ["O", 0.7115, 0.6839, 0.8668], ["O", 0.824, 0.2431, 0.39], ["O", 0.9045, 0.4844, 0.4548], ["O", 0.8073, 0.4973, 0.7422], ["O", 0.7204, 0.8258, 0.3937], ["O", 0.5582, 0.2051, 0.8868], ["Zr", 0.6948, 0.275, 0.9981], ["O", 0.457, 0.4485, 0.2795], ["Sm", 0.2042, 0.5345, 0.7767], ["Sm", 0.335, 0.8306, 0.7446], ["O", 0.0588, 0.4422, 0.8839], ["Sm", 0.6355, 0.973, 0.2204], ["O", 0.9077, 0.5803, 0.1863], ["Zr", 0.2907, 0.6356, 0.4618], ["O", 0.6169, 0.4486, 0.9011], ["O", 0.4117, 0.4537, 0.7577], ["O", 0.3028, 0.2079, 0.9116], ["Zr", 0.4404, 0.0644, 0.5237], ["O", 0.2152, 0.0189, 0.1128], ["O", 0.5298, 0.7983, 0.2478], ["Zr", 0.0767, 0.644, 0.2317], ["O", 0.1272, 0.4814, 0.1538], ["O", 0.9549, 0.9452, 0.9223], ["O", 0.6781, 0.6647, 0.5951], ["O", 0.6732, 0.5979, 0.3294], ["O", 0.2096, 0.9576, 0.867], ["O", 0.4404, 0.9928, 0.8289], ["O", 0.9606, 0.761, 0.3293], ["Sm", 0.2091, 0.1273, 0.7274], ["O", 0.5219, 0.3404, 0.0811], ["O", 0.0223, 0.1827, 0.8546], ["Zr", 0.8011, 0.8275, 0.9375], ["O", 0.4591, 0.5926, 0.0805], ["O", 0.7406, 0.4104, 0.1332], ["Zr", 0.3481, 0.0315, 0.9895], ["O", 0.3677, 0.2159, 0.6346], ["O", 0.6902, 0.6633, 0.0944], ["Zr", 0.3167, 0.4838, 0.1575], ["O", 0.3876, 0.8369, 0.0145]]}, "run_times": ["r²SCAN and HSE06 on the channel's crystal in our DFT code (8 atoms): 8 s on 16 vCPUs (Intel Xeon).", "melt, quench and vibrations of the glass with PET-MAD, 6 runs (98 atoms): 1,006 to 2,335 s each on 4 vCPUs (AMD EPYC, Intel Xeon).", "r²SCAN relaxation of the glass in our DFT code, 6 runs (98 atoms): 217 to 814 s each on 16 vCPUs (Intel Xeon).", "levels of the glass in our DFT code, once with HSE06 and twice with dielectric-dependent PBE0, 6 runs (98 atoms): 356 to 635 s each on 16 vCPUs (Intel Xeon).", "melt and quench of the insulator on the channel with PET-MAD, 10 runs (278 atoms): 809 to 1,934 s each on 16 vCPUs (AMD EPYC, Intel Xeon).", "r²SCAN relaxation of the stack in our DFT code, 10 runs (374 atoms): 261 to 964 s each on 16 vCPUs (Intel Xeon)."]}